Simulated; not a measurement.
{"series": "Core levels of the products of the adsorption of chlorinating gases on bare CoSi₂(111), ending in a Si–Co–Si trilayer", "what_changes": "the gas", "about": "These values are gathered from the members' own records, and the series may have further members that aren't given here. A pair of members is compared in the methods that have both. The methods disagree on it if two put it in opposite orders, each by more than any stated margin, and it's otherwise too close to tell if one is within that margin. Signs are counted likewise. A percentage is null where the mean size is within the margin. Agreement between methods doesn't show that they're right.", "quantities": [{"quantity": "Cl 2p3/2 binding energy from the Fermi level, in eV", "methods_and_checks": ["Plane-wave PAW DFT in VASP 6.6.1, as the difference of total energies with and without a core hole, corrected on a surface for the hole's periodic images. Each functional takes the same structure, which r²SCAN+rVV10 in our DFT code relaxed, mostly from a learned potential's proposal. Each element's binding energies are tied to one measured line, so the functionals' agreement on their size shows little, and it's their changes between members that test them. The runs have a frozen core, and on our test molecules r²SCAN's 2p shifts of Al, Si, P and S were on average 6 to 7% larger than all-electron PySCF's, by up to 0.6 eV, and some metals' were off by as large a share or more. A small shift whose initial- and final-state parts nearly cancel can be off by a larger one. A member with unlike atoms of an element gives the sort that its note names. Unless the quantity names an element, that atom can be of another element from one member to the next, as the one that binds comes first. Outside metals each face has its own zero, its vacuum level, so a change of binding energy between faces includes that of their potentials, and spectra wouldn't show it as it stands. Members can differ in their site and coverage, and their own records have the known errors."], "members": [{"member": "Cl2", "note": "2p3/2 of Cl, bonded to Si and Co of the surface; its sort is unchecked against measurements", "r²SCAN": 198.73, "RPBE": 198.76, "PBEsol": 198.81}, {"member": "BCl3", "note": "2p3/2 of Cl, bonded to Si and Co of the surface; its sort is unchecked against measurements", "r²SCAN": 198.77, "RPBE": 198.79, "PBEsol": 198.85}, {"member": "SOCl2", "note": "2p3/2 of Cl, bonded to Si and Co of the surface; its sort is unchecked against measurements", "r²SCAN": 198.75, "RPBE": 198.78, "PBEsol": 198.82}], "agreement": {"margin": 0.1, "all methods": {"on_each_member's_sign": {"agree": 3, "disagree": 0}, "on_each_pair's_order": {"agree": 0, "disagree": 0, "too_close_to_tell": 3}}, "RPBE against r²SCAN": {"on_each_member's_sign": {"agree": 3, "disagree": 0}, "on_each_pair's_order": {"agree": 0, "disagree": 0, "too_close_to_tell": 3}, "mean_difference": 0.0267, "mean_absolute_difference_as_percent_of_the_mean_size": 0.0, "mean_absolute_difference_in_changes_between_members_as_percent_of_their_mean_size": null}, "PBEsol against r²SCAN": {"on_each_member's_sign": {"agree": 3, "disagree": 0}, "on_each_pair's_order": {"agree": 0, "disagree": 0, "too_close_to_tell": 3}, "mean_difference": 0.0767, "mean_absolute_difference_as_percent_of_the_mean_size": 0.0, "mean_absolute_difference_in_changes_between_members_as_percent_of_their_mean_size": null}}}, {"quantity": "shift of the named atom's line from the free molecule's, in eV", "methods_and_checks": ["Plane-wave PAW DFT in VASP 6.6.1, as the difference of total energies with and without a core hole, corrected on a surface for the hole's periodic images. Each functional takes the same structure, which r²SCAN+rVV10 in our DFT code relaxed, mostly from a learned potential's proposal. Each element's binding energies are tied to one measured line, so the functionals' agreement on their size shows little, and it's their changes between members that test them. The runs have a frozen core, and on our test molecules r²SCAN's 2p shifts of Al, Si, P and S were on average 6 to 7% larger than all-electron PySCF's, by up to 0.6 eV, and some metals' were off by as large a share or more. A small shift whose initial- and final-state parts nearly cancel can be off by a larger one. A member with unlike atoms of an element gives the sort that its note names. Unless the quantity names an element, that atom can be of another element from one member to the next, as the one that binds comes first. Outside metals each face has its own zero, its vacuum level, so a change of binding energy between faces includes that of their potentials, and spectra wouldn't show it as it stands. Members can differ in their site and coverage, and their own records have the known errors."], "members": [{"member": "Cl2", "note": "2p3/2 of Cl, bonded to Si and Co of the surface; counted from free Cl2's Cl bonded to Cl; its sort is unchecked against measurements", "r²SCAN": -3.9, "RPBE": -4.02, "PBEsol": -3.9}, {"member": "BCl3", "note": "1s of B in BCl2, bonded to 2 Cl, and to Co of the surface; counted from free BCl3's B bonded to 3 Cl; its sort is unchecked against measurements", "r²SCAN": -4.13, "RPBE": -4.09, "PBEsol": -3.94}, {"member": "SOCl2", "note": "2p3/2 of Cl, bonded to Si and Co of the surface; counted from free SOCl2's Cl bonded to S; its sort is unchecked against measurements", "r²SCAN": -2.39, "RPBE": -2.49, "PBEsol": -2.4}], "agreement": {"margin": 0.1, "all methods": {"on_each_member's_sign": {"agree": 3, "disagree": 0}, "on_each_pair's_order": {"agree": 2, "disagree": 0, "too_close_to_tell": 1}}, "RPBE against r²SCAN": {"on_each_member's_sign": {"agree": 3, "disagree": 0}, "on_each_pair's_order": {"agree": 2, "disagree": 0, "too_close_to_tell": 1}, "mean_difference": -0.06, "mean_absolute_difference_as_percent_of_the_mean_size": 2.5, "mean_absolute_difference_in_changes_between_members_as_percent_of_their_mean_size": 9.2}, "PBEsol against r²SCAN": {"on_each_member's_sign": {"agree": 3, "disagree": 0}, "on_each_pair's_order": {"agree": 2, "disagree": 0, "too_close_to_tell": 1}, "mean_difference": 0.06, "mean_absolute_difference_as_percent_of_the_mean_size": 1.9, "mean_absolute_difference_in_changes_between_members_as_percent_of_their_mean_size": 11.5}}}, {"quantity": "shift from the substrate's own line, of a surface atom that the species has changed, in eV", "methods_and_checks": ["Plane-wave PAW DFT in VASP 6.6.1, as the difference of total energies with and without a core hole, corrected on a surface for the hole's periodic images. Each functional takes the same structure, which r²SCAN+rVV10 in our DFT code relaxed, mostly from a learned potential's proposal. Each element's binding energies are tied to one measured line, so the functionals' agreement on their size shows little, and it's their changes between members that test them. The runs have a frozen core, and on our test molecules r²SCAN's 2p shifts of Al, Si, P and S were on average 6 to 7% larger than all-electron PySCF's, by up to 0.6 eV, and some metals' were off by as large a share or more. A small shift whose initial- and final-state parts nearly cancel can be off by a larger one. A member with unlike atoms of an element gives the sort that its note names. Unless the quantity names an element, that atom can be of another element from one member to the next, as the one that binds comes first. Outside metals each face has its own zero, its vacuum level, so a change of binding energy between faces includes that of their potentials, and spectra wouldn't show it as it stands. Members can differ in their site and coverage, and their own records have the known errors."], "members": [{"member": "Cl2", "note": "2p3/2 of surface Co bonded to 7 Si, and to Cl of the species; its sort is unchecked against measurements", "r²SCAN": -0.31, "RPBE": -0.32, "PBEsol": -0.29}, {"member": "BCl3", "note": "2p3/2 of surface Co bonded to 7 Si, and to B of the species; its sort is unchecked against measurements", "r²SCAN": 0.31, "RPBE": 0.27, "PBEsol": 0.26}, {"member": "SOCl2", "note": "2p3/2 of surface Co bonded to 7 Si, and to S of the species; its sort is unchecked against measurements", "r²SCAN": 0.0, "RPBE": 0.0, "PBEsol": 0.0}], "agreement": {"margin": 0.1, "all methods": {"on_each_member's_sign": {"agree": 2, "disagree": 0, "too_close_to_tell": 1}, "on_each_pair's_order": {"agree": 3, "disagree": 0}}, "RPBE against r²SCAN": {"on_each_member's_sign": {"agree": 2, "disagree": 0, "too_close_to_tell": 1}, "on_each_pair's_order": {"agree": 3, "disagree": 0}, "mean_difference": -0.0167, "mean_absolute_difference_as_percent_of_the_mean_size": 8.1, "mean_absolute_difference_in_changes_between_members_as_percent_of_their_mean_size": 6.5}, "PBEsol against r²SCAN": {"on_each_member's_sign": {"agree": 2, "disagree": 0, "too_close_to_tell": 1}, "on_each_pair's_order": {"agree": 3, "disagree": 0}, "mean_difference": -0.01, "mean_absolute_difference_as_percent_of_the_mean_size": 11.3, "mean_absolute_difference_in_changes_between_members_as_percent_of_their_mean_size": 11.3}}}]}